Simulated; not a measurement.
{"formula": "Yb2CuOsO6", "space_group": "C2/m", "property": "altermagnetism and spin splitting", "method": {"name": "r²SCAN+U (U = 3 eV on Cu)", "program": "dft", "known_error": "Its classing of a given order agreed with a second analysis for all 137 antiferromagnets in our tests, so it is as sure as the calculated order and structure."}, "notes": ["These values belong to the calculated collinear order, which may well not be the real one, and another order would have others.", "The values leave out spin–orbit coupling.", "The remaining notes are on the crystal's structure and ground state.", "r²SCAN binds trivalent Yb too weakly, by about 0.6 eV for each Yb atom beyond its usual error, and divalent YbCl₂ by 0.4, in our tests against measurement. It also puts Yb's filled 4f levels too high, which narrows the gap of a compound of divalent Yb or closes it.", "The magnetic orders were compared without spin–orbit coupling, which is strong on Os, and can change which is lowest.", "r²SCAN+U can choose the wrong magnetic order, or give one to a crystal that really has none."], "caution": "The crystal's structure or ground state is in some doubt; see the notes after the results.", "structure": {"cell": {"a": 9.876, "b": 5.303, "c": 5.262, "beta": 120.02}, "sites": [["Yb", "4i", 0.2458, 0, 0.7141], ["Cu", "2a", 0, 0, 0], ["Os", "2d", 0, 0.5, 0.5], ["O", "4i", 0.2885, 0, 0.1644], ["O", "8j", 0.0755, 0.2485, 0.324]], "relaxed_in": "r²SCAN+U (U = 3 eV on Cu)", "starting_structure": "a calculated one from the Alexandria database"}, "values": {"is_altermagnet": false, "largest_spin_moment_within_a_sphere_μB": 1.25}, "ground_state": {"method": "r²SCAN+U", "program": "dft", "energy_above_hull_meV_per_atom": 84, "magnetic_order": "antiferromagnetic"}, "notes_on_the_results": {"notes": ["In the calculated order, Cu and Os spins are opposed in all of the Cu–Os pairs at 3.74 Å and in none at 4.28 Å. In the calculated order, Yb spins are opposed in all of the Yb–Yb pairs at 3.51 Å and in all at 3.98 Å. The real crystal's pattern can be another.", "It isn't an altermagnet, since a translation takes one spin's atoms to the other's, which makes the two spins' bands the same at every k-point. None of the orders that were searched is one.", "The remaining notes are on the crystal's structure and ground state.", "The crystal comes out as a metal with its U, which suits insulators: a U favours moments, and an order of charges or orbitals that would open a gap can be missed."]}}